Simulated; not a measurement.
{"formula": "NaYbS2", "space_group": "R-3m", "property": "relaxed structure and ground state", "method": {"name": "r²SCAN+D4", "program": "dft", "in_general": "The crystal is relaxed with density functional theory in a plane-wave PAW code, using r²SCAN+D4, with spin. That is r²SCAN, a meta-GGA functional, with the D4 correction for dispersion forces. DFT starts from a learned potential's guess (PET-MAD or PET-OMat) where that lies near the starting structure, and from the starting structure too where the guess goes far. A few collinear magnetic orders are tried wherever a moment survives, and the relaxation keeps the starting symmetry unless such an order lowers it. All this is at 0 K, for perfectly ordered crystals, without zero-point energy, spin–orbit coupling or a Hubbard U. D4 adds an attraction between pairs of atoms, whose strength goes by their elements, their numbers of neighbours and their estimated charges, and a term for triples. For many elements the pairs' strength can change abruptly with the number of neighbours, which put steps of up to 40 meV per atom in the energies of their measured crystals as we scaled the cells. Such steps turned up with Be, Na, Mg, K, Ca, Cr, Mn, Fe, Co, Ni, Rb, Sr, Tc, Ru, Pd, In, Sn, Cs, Ba, Eu, Re, Os, Tl and Pb, though seldom with some of them. Smaller ones, of up to about 7 meV per atom, also turned up with some of the other elements, most often Mo and W.", "caveats": ["r²SCAN binds trivalent Yb too weakly, by about 0.6 eV for each Yb atom beyond its usual error, and divalent YbCl₂ by 0.4, in our tests against measurement. It also puts Yb's filled 4f levels too high, which narrows the gap of a compound of divalent Yb or closes it.", "The ground state's runs didn't search the filling of the open d or f shell, so a state of lower energy, perhaps with a gap, may have been missed."]}, "notes": ["r²SCAN binds trivalent Yb too weakly, by about 0.6 eV for each Yb atom beyond its usual error, and divalent YbCl₂ by 0.4, in our tests against measurement. It also puts Yb's filled 4f levels too high, which narrows the gap of a compound of divalent Yb or closes it.", "The dispersion term of r²SCAN+D4 can change abruptly with an atom's number of neighbours. As we scaled measured crystals' cells, this put steps of up to 18 meV per atom in the energies of some with Na. We didn't check this crystal or its elements' references for such a step. One could make its cell and energy wrong."], "structure": {"cell": {"a": 3.938, "c": 19.408}, "sites": [["Na", "3a", 0, 0, 0], ["Yb", "3b", 0, 0, 0.5], ["S", "6c", 0, 0, 0.242]], "relaxed_in": "r²SCAN+D4", "starting_structure": "a measured one from the Crystallography Open Database", "before_relaxation": {"space_group": "R-3m", "cell": {"a": 3.901, "c": 19.736}, "sites": [["Na", "3a", 0, 0, 0], ["Yb", "3b", 0, 0, 0.5], ["S", "6c", 0, 0, 0.2428]]}}, "values": {"volume_Å3_per_atom": 21.72, "density_g_per_cm3": 4.97, "formation_energy_eV_per_atom": -1.921, "band_gap_eV": 0.0, "magnetic_order": "antiferromagnetic", "net_spin_moment_μB_per_formula_unit": 0.0, "largest_atomic_spin_moment_μB": 0.77}, "measured": ["Measured at 293 K: a = 3.901 Å and c = 19.736 Å (Schleid and Lissner, European Journal of Solid State and Inorganic Chemistry 30, 829, 1993; COD 4030532). The relaxed volume is 0.2% larger. In the measured cell, the relaxed fractional coordinates put every atom within 0.02 Å of its measured place."], "notes_on_the_results": {"notes": ["Relaxed NaYbS₂: space group R-3m, 4 atoms in the primitive cell, 21.72 Å³ per atom, 4.97 g/cm³", "Neighbours: Na has 6 S at 2.88 Å [NaS₆ octahedron, angles 86 to 94°]. Yb has 6 S at 2.70 Å [YbS₆ octahedron, angles 86 to 94°]. S has 3 Yb at 2.70 Å and 3 Na at 2.88 Å. The shortest Na–Na distance is 3.94 Å, Yb–Yb 3.94 Å and Na–Yb 3.95 Å.", "Formation energy: −1.921 eV per atom, from bcc Na (space group Im-3m), fcc Yb (space group Fm-3m) and orthorhombic S₈ (space group Fddd).", "Magnetism: antiferromagnetic, with no net moment. Spins are opposed in 2/3 of the Yb–Yb pairs at 3.94 Å. The spins form (110) layers 2.0 Å apart, two up and two down. The moments within atomic spheres, whose radii are about 0.4 of each atom's shortest bond and so grow with it, are Yb ±0.77 μB.", "This is the lowest state found from 11 collinear starts. On the structure relaxed from parallel spins, rougher runs with fewer k-points give the states these energies in meV per Yb, by the share of Yb–Yb pairs that are opposed: this order (2/3 at 3.93 Å, 1/3 at 6.81 Å and 1/3 at 6.88 Å), −8.6; 2/3 at 3.93 Å, 1/3 at 6.81 Å and 2/3 at 6.88 Å, −8.4; 2/3 at 3.93 Å, 2/3 at 6.81 Å and 1/3 at 6.88 Å, −8.3; 2/3 at 3.93 Å, 2/3 at 6.81 Å and 2/3 at 6.88 Å, −7.9; parallel, 0. With each relaxed and with the full k-points, this state lies 8.7 meV per Yb below parallel spins. The list leaves out further states, from −1.2 up.", "Band gap (r²SCAN+D4): none, so it is a metal. The density of states at the Fermi level, averaged over about 0.1 eV, is 0.47 per eV per atom."]}, "run_times": {"this_calculation": ["r²SCAN+D4 single point, 13 runs: from 6 s (4 atoms, 392 k-points, light settings) to 2.6 min (8 atoms, 196 k-points, spin-polarised, light settings) on 4 vCPUs, summing to 10 min.", "r²SCAN+D4 single point, 4 runs (spin-polarised): from 15 s (16 atoms, 128 k-points, light settings) to 7.5 min (16 atoms, 784 k-points) on 16 vCPUs, summing to 9.7 min.", "r²SCAN+D4 relaxation, 5 runs (spin-polarised): from 28 s (4 atoms, 500 k-points, 6 steps) to 5.8 min (16 atoms, 784 k-points, 4 steps) on 16 vCPUs, summing to 13 min.", "r²SCAN+D4 single point with band energies (16 atoms, 784 k-points, bands at 176 k-points, spin-polarised): 2.2 min on 16 vCPUs (AMD EPYC).", "Together these used 7.4 vCPU-hours."]}}